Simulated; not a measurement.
{"material": "amorphous P₀.₉La₀.₁O₂.₄ on GaN", "family": "amorphous insulators on GaN and silicon carbide", "design": {"channel": "GaN", "host": "P", "guest": "La", "share": 0.1, "nitrogen": 0}, "what": "one cell of amorphous P₀.₉La₀.₁O₂.₄", "formula": "La3O77P29", "method": "Quenched from the melt with the learned potential PET-MAD, which also gave the vibrations, and relaxed with its cell in r²SCAN (our DFT code). The gap with vibrations is from one snapshot, so its difference from the gap at rest is noisy. A gap is at Γ. It passes over one filled level for every 20 anions, and up to as many empty ones that are spread over fewer than ten atoms. The optical permittivity is from r²SCAN in VASP.", "check_against_measurements": {"summary": "Barriers for holes were compared with 18 photoemission values from three groups, mostly of simple oxides on GaN. A change of insulator within one group's values was 0.63 eV off, against 1.03 eV for predicting no change, but among the metal oxides alone it was hardly better than predicting no change. Barriers for electrons failed the same check (1.6 eV off, no better than no change), and oxynitrides, the interface's own dipole and the other properties are unchecked.", "properties": {"barrier for holes": {"bar": "missed, with an error in a change of 0.63 eV, where 0.5 was allowed and predicting no change gives 1.03", "least_change_taken_as_resolved": "0.65 eV"}}, "failed": {"barrier for electrons": "an error in a change of 1.63 eV, against a bar of 0.50 and 1.60 for predicting no change"}}, "known_limit": "Against 12 measured cases on GaN and SiC, ten of this method's conduction edges were within about 0.8 eV, as often high as low. MgO's was about 3 eV too low, and that of an oxide of Al and Ti 1.5 eV too high. So a change in the barrier for electrons between insulators was no better than predicting none.", "caveats": ["By our own rule, a cell is partly crystallised if its cations' strongest Bragg peak is over half a perfect crystal's. Glassy ones have 0.15 to 0.4 of it, and some lie between.", "The hybrid's gaps of these glasses can miss those of real films by about 2 eV either way. Silica's is 9.9 eV against a measured 8.9 (Afanas'ev and Stesmans, 2000), and MgO's barriers on GaN are 2.3 eV for holes and 0.1 for electrons, against a measured 1.2 and 2.8 (Supardan and colleagues, 2019)."], "quench_ps": 14.7, "partly_crystallised": false, "density_g_cm3": 2.438, "optical_permittivity_zz": 2.188, "gap_ev": {"r2scan": 5.024, "hse06": 6.188, "dielectric_dependent_pbe0": 9.215, "dielectric_dependent_pbe0_with_vibrations": 8.489}, "cations": {"La": {"anions_around": 8.0, "median_bond_angstrom": 2.531}, "P": {"anions_around": 4.034, "median_bond_angstrom": 1.571}}, "largest_force_left_ev_angstrom": 0.438, "structure_from_learned_potential": {"lattice_angstrom": [[12.137, 0.0, 0.0], [0.0, 12.137, 0.0], [0.0, 0.0, 12.137]], "sites_fractional": [["O", 0.3215, 0.1889, 0.6746], ["O", 0.8, 0.3216, 0.2607], ["O", 0.9644, 0.321, 0.3946], ["O", 0.2684, 0.491, 0.7553], ["O", 0.4827, 0.7542, 0.0556], ["O", 0.5279, 0.6234, 0.221], ["O", 0.7131, 0.5873, 0.6483], ["O", 0.5678, 0.4912, 0.7738], ["P", 0.476, 0.9623, 0.6223], ["O", 0.537, 0.2139, 0.7474], ["P", 0.5322, 0.4458, 0.0454], ["O", 0.7973, 0.8172, 0.2387], ["O", 0.7727, 0.786, 0.6798], ["P", 0.8622, 0.2556, 0.9539], ["P", 0.1901, 0.7086, 0.9947], ["O", 0.842, 0.5441, 0.4107], ["P", 0.1924, 0.5186, 0.8433], ["O", 0.2858, 0.7511, 0.3334], ["O", 0.0019, 0.8695, 0.1366], ["O", 0.4762, 0.0111, 0.7448], ["P", 0.914, 0.3531, 0.2738], ["P", 0.2957, 0.8815, 0.2923], ["P", 0.0861, 0.2913, 0.4241], ["O", 0.6762, 0.7134, 0.0949], ["O", 0.0884, 0.2295, 0.5327], ["O", 0.3098, 0.4666, 0.5375], ["P", 0.1944, 0.492, 0.5074], ["O", 0.5747, 0.907, 0.5865], ["O", 0.6065, 0.3999, 0.1424], ["O", 0.1987, 0.5908, 0.4183], ["La", 0.9918, 0.8771, 0.3361], ["O", 0.8679, 0.7303, 0.0586], ["O", 0.3758, 0.9416, 0.358], ["O", 0.109, 0.0701, 0.6671], ["O", 0.101, 0.4988, 0.5828], ["O", 0.9986, 0.2845, 0.1943], ["P", 0.7899, 0.7254, 0.1612], ["O", 0.1249, 0.2092, 0.3319], ["O", 0.9738, 0.8512, 0.9286], ["La", 0.1088, 0.9217, 0.8034], ["O", 0.2288, 0.4567, 0.9573], ["O", 0.7553, 0.4093, 0.7376], ["O", 0.1225, 0.7826, 0.4596], ["P", 0.0553, 0.171, 0.2265], ["P", 0.8909, 0.7984, 0.6139], ["P", 0.36, 0.0414, 0.9568], ["La", 0.424, 0.368, 0.6666], ["O", 0.4135, 0.9287, 0.9909], ["O", 0.545, 0.9265, 0.1607], ["O", 0.3815, 0.3369, 0.8712], ["P", 0.5436, 0.1072, 0.8079], ["O", 0.4409, 0.0647, 0.5493], ["P", 0.3232, 0.7745, 0.6585], ["P", 0.3218, 0.3701, 0.9688], ["O", 0.606, 0.4188, 0.5865], ["O", 0.2045, 0.8229, 0.9528], ["O", 0.9818, 0.0788, 0.2444], ["O", 0.7743, 0.3275, 0.0248], ["O", 0.5828, 0.36, 0.963], ["O", 0.6451, 0.0676, 0.8581], ["O", 0.2425, 0.095, 0.5053], ["O", 0.9478, 0.3468, 0.7288], ["P", 0.5574, 0.6682, 0.1147], ["P", 0.3489, 0.1568, 0.5585], ["O", 0.9538, 0.472, 0.2495], ["O", 0.2085, 0.7963, 0.7014], ["O", 0.0648, 0.6969, 0.0378], ["O", 0.18, 0.9198, 0.2739], ["O", 0.2597, 0.0324, 0.8903], ["O", 0.3865, 0.2527, 0.4924], ["O", 0.5533, 0.5671, 0.0201], ["P", 0.6546, 0.2981, 0.0635], ["O", 0.0502, 0.0319, 0.466], ["O", 0.1607, 0.3906, 0.414], ["O", 0.9096, 0.6664, 0.6422], ["O", 0.968, 0.8687, 0.6786], ["O", 0.8056, 0.2322, 0.6255], ["O", 0.1759, 0.6381, 0.8759], ["O", 0.3629, 0.8968, 0.624], ["O", 0.3333, 0.0905, 0.0784], ["P", 0.8224, 0.302, 0.7197], ["O", 0.6261, 0.1877, 0.0947], ["O", 0.8074, 0.6309, 0.8307], ["P", 0.2762, 0.1919, 0.1324], ["O", 0.8081, 0.24, 0.8372], ["P", 0.6505, 0.4774, 0.6844], ["O", 0.3262, 0.2381, 0.2296], ["O", 0.0689, 0.4768, 0.8306], ["O", 0.9036, 0.1576, 0.0068], ["O", 0.8026, 0.6072, 0.2124], ["O", 0.3074, 0.7179, 0.5365], ["P", 0.0298, 0.3527, 0.8284], ["P", 0.2228, 0.7169, 0.4402], ["P", 0.1192, 0.0899, 0.5475], ["P", 0.4528, 0.8754, 0.1056], ["O", 0.9781, 0.6726, 0.2991], ["P", 0.8953, 0.5831, 0.3108], ["O", 0.8796, 0.8215, 0.4945], ["O", 0.1495, 0.1532, 0.1397], ["O", 0.4066, 0.4245, 0.0593], ["O", 0.4495, 0.1186, 0.9131], ["O", 0.9482, 0.3528, 0.9332], ["O", 0.2618, 0.2776, 0.0332], ["P", 0.9804, 0.7991, 0.0395], ["O", 0.2678, 0.6498, 0.0649], ["O", 0.1173, 0.2716, 0.8336], ["P", 0.7984, 0.6612, 0.7151], ["O", 0.4046, 0.7107, 0.7191], ["O", 0.3426, 0.8549, 0.1673]]}, "structure_after_r2scan": {"lattice_angstrom": [[11.418, 0.158, 0.415], [0.158, 12.166, 0.17], [0.415, 0.17, 12.507]], "sites_fractional": [["O", 0.2795, 0.1065, 0.7047], ["O", 0.8137, 0.3432, 0.2284], ["O", 0.9552, 0.318, 0.3797], ["O", 0.2859, 0.4965, 0.7658], ["O", 0.4884, 0.7646, 0.0643], ["O", 0.4842, 0.6087, 0.2128], ["O", 0.6834, 0.6019, 0.6954], ["O", 0.5806, 0.5127, 0.8549], ["P", 0.5035, 0.9498, 0.593], ["O", 0.5223, 0.1838, 0.7127], ["P", 0.566, 0.4644, 0.9743], ["O", 0.787, 0.8131, 0.264], ["O", 0.756, 0.7953, 0.7178], ["P", 0.883, 0.2103, 0.8819], ["P", 0.2019, 0.7177, 0.971], ["O", 0.8747, 0.5361, 0.4239], ["P", 0.1916, 0.5215, 0.8467], ["O", 0.3001, 0.7632, 0.3701], ["O", 0.9997, 0.88, 0.153], ["O", 0.5008, 0.9766, 0.7173], ["P", 0.9307, 0.3622, 0.2586], ["P", 0.2953, 0.8861, 0.3104], ["P", 0.077, 0.2928, 0.4256], ["O", 0.6692, 0.7067, 0.1358], ["O", 0.0571, 0.2282, 0.5304], ["O", 0.316, 0.4468, 0.5356], ["P", 0.1967, 0.4894, 0.5164], ["O", 0.6177, 0.954, 0.5351], ["O", 0.6623, 0.4185, 0.0553], ["O", 0.2068, 0.5918, 0.4325], ["La", 0.9693, 0.8796, 0.3515], ["O", 0.8732, 0.7323, 0.0868], ["O", 0.3788, 0.9583, 0.3525], ["O", 0.0258, 0.0888, 0.6747], ["O", 0.1042, 0.5072, 0.601], ["O", 0.0331, 0.2906, 0.1922], ["P", 0.7862, 0.7223, 0.1892], ["O", 0.1415, 0.2136, 0.3421], ["O", 0.9712, 0.8642, 0.9518], ["La", 0.0982, 0.956, 0.8141], ["O", 0.2189, 0.4572, 0.9581], ["O", 0.7409, 0.4124, 0.7573], ["O", 0.1034, 0.7773, 0.478], ["P", 0.0812, 0.1752, 0.2368], ["P", 0.883, 0.8015, 0.6409], ["P", 0.3572, 0.0475, 0.9643], ["La", 0.374, 0.3223, 0.6776], ["O", 0.3911, 0.9314, 0.0104], ["O", 0.5413, 0.9429, 0.1539], ["O", 0.3575, 0.3062, 0.8808], ["P", 0.5497, 0.0809, 0.7762], ["O", 0.408, 0.0328, 0.5465], ["P", 0.3305, 0.7815, 0.6627], ["P", 0.3264, 0.3758, 0.9723], ["O", 0.5462, 0.4462, 0.6698], ["O", 0.211, 0.8274, 0.9166], ["O", 0.9956, 0.0901, 0.2532], ["O", 0.7979, 0.2725, 0.9644], ["O", 0.5863, 0.3294, 0.9266], ["O", 0.6645, 0.0604, 0.8179], ["O", 0.1904, 0.0554, 0.5303], ["O", 0.9447, 0.3796, 0.6947], ["P", 0.5444, 0.6593, 0.1195], ["P", 0.2998, 0.1063, 0.5858], ["O", 0.9825, 0.4793, 0.2491], ["O", 0.2377, 0.8701, 0.684], ["O", 0.085, 0.7166, 0.0499], ["O", 0.1686, 0.9175, 0.3036], ["O", 0.235, 0.0574, 0.9351], ["O", 0.3175, 0.2183, 0.534], ["O", 0.5688, 0.5873, 0.0171], ["P", 0.6665, 0.2891, 0.0189], ["O", 0.9864, 0.0388, 0.479], ["O", 0.1456, 0.3966, 0.4297], ["O", 0.896, 0.667, 0.6721], ["O", 0.9692, 0.8621, 0.698], ["O", 0.7867, 0.3024, 0.5833], ["O", 0.1533, 0.638, 0.8749], ["O", 0.4422, 0.8351, 0.5937], ["O", 0.3823, 0.1268, 0.0608], ["P", 0.8193, 0.3257, 0.6888], ["O", 0.632, 0.2032, 0.0952], ["O", 0.7887, 0.6335, 0.8627], ["P", 0.3179, 0.2043, 0.1436], ["O", 0.8252, 0.2249, 0.7709], ["P", 0.631, 0.4908, 0.7373], ["O", 0.3755, 0.2298, 0.2378], ["O", 0.0663, 0.4736, 0.824], ["O", 0.9258, 0.1003, 0.9081], ["O", 0.8085, 0.6057, 0.2421], ["O", 0.2863, 0.7061, 0.5666], ["P", 0.0475, 0.3609, 0.7702], ["P", 0.2166, 0.717, 0.4637], ["P", 0.0565, 0.0891, 0.5579], ["P", 0.4496, 0.8792, 0.1145], ["O", 0.9946, 0.6786, 0.3031], ["P", 0.9168, 0.5828, 0.3203], ["O", 0.8638, 0.8221, 0.527], ["O", 0.1911, 0.1484, 0.1598], ["O", 0.4295, 0.4468, 0.0096], ["O", 0.4523, 0.0807, 0.8801], ["O", 0.988, 0.2949, 0.8699], ["O", 0.2791, 0.3121, 0.0756], ["P", 0.9843, 0.8115, 0.0594], ["O", 0.2972, 0.6566, 0.0187], ["O", 0.154, 0.3064, 0.7257], ["P", 0.782, 0.6714, 0.7523], ["O", 0.3725, 0.7077, 0.7469], ["O", 0.3388, 0.8478, 0.189]]}, "run_times": ["r²SCAN and HSE06 on the channel's crystal in our DFT code (4 atoms): 11 s on 16 vCPUs (Intel Xeon).", "melt, quench and vibrations of the glass with PET-MAD, 6 runs (109 atoms): 1,582 to 3,627 s each on 4 vCPUs (AMD EPYC).", "r²SCAN relaxation of the glass in our DFT code, 6 runs (109 atoms): 420 to 854 s each on 16 vCPUs (AMD EPYC, Intel Xeon).", "levels of the glass in our DFT code, once with HSE06 and twice with dielectric-dependent PBE0, 6 runs (109 atoms): 390 to 1,161 s each on 16 vCPUs (Intel Xeon).", "melt and quench of the insulator on the channel with PET-MAD, 10 runs (286 atoms): 1,241 to 1,899 s each on 16 vCPUs (AMD EPYC).", "r²SCAN relaxation of the stack in our DFT code, 10 runs (376 atoms): 629 to 1,102 s each on 16 vCPUs (Intel Xeon)."]}